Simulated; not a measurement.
{"formula": "MgPd2Bi", "space_group": "Fm-3m", "property": "orbital make-up of the electronic states", "method": {"name": "r²SCAN, with Löwdin's projections of the states", "program": "our DFT code", "known_error": "In our tests on 61 crystals, our DFT code and VASP agreed within 0.05 eV on a centre and 1 point on a share nine times in ten, but another choice of orbitals often changes a share by 10 to 60% of itself, and typically moves a centre by 0.1 eV, or by 0.3 for an early metal's d and 0.7 for a metal's p."}, "notes": ["Our DFT code projects the states on free atoms' orbitals, made orthogonal by Löwdin's method, and our own script averages over energy, so counts and shares are approximate.", "A shell's centre is the mean energy of the middle 80% of its filled states, over all its element's atoms, and its marks are the means around their 10% and 90% points. Its count includes its share of the bonds, so a formally empty shell has one too.", "Energies are from the Fermi level, and states are counted down to −12 eV, or −17 for Bi 6s and Bi 6p. A shell may have gaps between its marks, so its centre is a mean and needn't be a level. Weight in a distant band can pull a mark far out, and the centre too.", "Densities of states are of both spins, and are converged to about 5%, except beside narrow peaks and in dips. Those at the Fermi level are averaged over about 0.1 eV, so beside a steep edge they take in its tail.", "The rest of the states lies in shells that aren't named, such as most elements' outer s, or in no orbital, as between the atoms. Most metals' empty p shells aren't projected on, so their neighbours' counts and shares take in part of that weight.", "These states are calculated without spin–orbit coupling, which would split Bi 6p."], "values": {"filled_shells": {"Pd 4d": {"electrons_per_atom": 9.5, "centre_eV": -3.04, "lower_mark_eV": -4.5, "upper_mark_eV": -1.6}, "Bi 6s": {"electrons_per_atom": 1.8, "centre_eV": -11.28, "lower_mark_eV": -12.3, "upper_mark_eV": -3.0}, "Bi 6p": {"electrons_per_atom": 3.6, "centre_eV": -3.94, "lower_mark_eV": -6.1, "upper_mark_eV": -0.7}}, "states_at_the_fermi_level_per_eV_per_atom": 0.33, "mean_states_per_eV_per_atom_in_ranges_from_the_fermi_level": {"−1.5 to 0 eV": 0.55, "−0.3 to 0 eV": 0.36, "0 to 0.3 eV": 0.27, "0 to 1.5 eV": 0.23}, "shares_at_the_fermi_level_percent": {"Bi 6p": 36, "Pd 4d": 28, "Bi 6s": 7, "the rest": 29}, "states_at_the_fermi_level_per_eV_per_atom_of_its_element": {"Pd 4d": 0.19, "Bi 6s": 0.087, "Bi 6p": 0.47}}, "structure": {"cell": {"a": 6.643}, "sites": [["Mg", "4a", 0, 0, 0], ["Pd", "8c", 0.25, 0.25, 0.25], ["Bi", "4b", 0.5, 0.5, 0.5]], "relaxed_in": "r²SCAN", "starting_structure": "a calculated one from the Alexandria database"}, "ground_state": {"method": "r²SCAN", "program": "our DFT code", "energy_above_hull_meV_per_atom": 57, "magnetic_order": "none"}, "notes_on_the_results": {"notes": ["Within 1.5 eV of the Fermi level the density of states, per eV and atom and averaged over about 0.1 eV, is highest (1.11) at −1.20 eV. It stays above half of that from −1.33 to −0.83 eV. Within 1.5 eV of the Fermi level it is lowest (0.14) at +1.15 eV."]}, "run_times": {"this_property": ["Our DFT code, r²SCAN single point with density of states (4 atoms, 9×9×9 k-mesh, 17×17×17 k-mesh for the density of states): 10 s on 4 vCPUs (AMD EPYC)."]}}